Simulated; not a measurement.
{"formula": "CaMgMo2O8", "space_group": "I-4m2", "property": "effective masses", "method": {"name": "r²SCAN without spin–orbit coupling or phonons, as the bare bands' conductivity masses, averaged over each edge's carriers at 300 K", "program": "The DFT code and BoltzTraP2 26.3.1", "known_error": "We have no test on bands as narrow as its holes', whose masses depend strongly on the functional, and whose real carriers often hop as small polarons, while in our tests the electrons' masses of 12 semiconductors were 8% off HSE06's."}, "notes": ["A carrier's mass is the harmonic mean over directions.", "The distance to the next band is the least at one k-point, among the states within 0.1 eV of the edge.", "The remaining notes are on the crystal's structure and ground state.", "In a wide-gap oxide of Ti, V, Nb, Ta, Mo or W, the gap in r²SCAN is typically 0 to 15% below the measured edge of absorption, by our tests."], "structure": {"cell": {"a": 7.093, "c": 6.541}, "sites": [["Ca", "2a", 0, 0, 0], ["Mg", "2c", 0, 0.5, 0.25], ["Mo", "2b", 0, 0, 0.5], ["Mo", "2d", 0, 0.5, 0.75], ["O", "8i", 0.2006, 0, 0.6622], ["O", "8i", 0.308, 0, 0.0804]], "relaxed_in": "r²SCAN", "starting_structure": "a calculated one from the Alexandria database"}, "values": {"electron_mass_mₑ": 1.5, "electron_masses_by_direction_mₑ": {"in the ab plane": 1.6, "along c": 1.3}, "electron_density_of_states_mass_mₑ": 1.4, "effective_density_of_conduction_states_at_300_K_per_cm3": 4.3e+19, "conduction_bottom_at": "Γ", "distance_to_the_next_conduction_band_eV": 0.24, "hole_mass_mₑ": 4.4, "hole_masses_by_direction_mₑ": {"in the ab plane": 4.5, "along c": 4.0}, "hole_density_of_states_mass_mₑ": 10, "effective_density_of_valence_states_at_300_K_per_cm3": 8.2e+20, "valence_top_at": "Γ", "distance_to_the_next_valence_band_eV": 0.01}, "ground_state": {"method": "r²SCAN", "program": "dft", "energy_above_hull_meV_per_atom": 102, "magnetic_order": "none"}, "run_times": {"this_property": ["r²SCAN single point with band energies (12 atoms, 4×4×4 k-mesh, bands at 40 k-points): 13 s on 4 vCPUs (AMD EPYC).", "r²SCAN single point with band energies, 4 runs (12 atoms, 4×4×4 k-mesh): from 8 s to 12 s (both of those: bands at 320 k-points) on 16 vCPUs (AMD EPYC), summing to 41 s.", "BoltzTraP2, band interpolation and Boltzmann transport (12 atoms, 8 bands, 385 irreducible k-points): 7 s on 4 vCPUs (Intel Xeon).", "Together these used 12 vCPU-minutes."]}}